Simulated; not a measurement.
{"formula": "Dy3PbC", "space_group": "Pm-3m", "property": "orbital make-up of the electronic states", "method": {"name": "r²SCAN, with Löwdin's projections of the states", "program": "our DFT code", "known_error": "In our tests on 61 crystals, our DFT code and VASP agreed within 0.05 eV on a centre and 1 point on a share nine times in ten, but another choice of orbitals often changes a share by 10 to 60% of itself, and typically moves a centre by 0.1 eV, or by 0.3 for an early metal's d and 0.7 for a metal's p."}, "notes": ["Our DFT code projects the states on free atoms' orbitals, made orthogonal by Löwdin's method, and our own script averages over energy, so counts and shares are approximate.", "A shell's centre is the mean energy of the middle 80% of its filled states, over all its element's atoms, and its marks are the means around their 10% and 90% points. Its count includes its share of the bonds, so a formally empty shell has one too.", "Energies are from the Fermi level, and states are counted down to −17 eV. A shell may have gaps between its marks, so its centre is a mean and needn't be a level. Weight in a distant band can pull a mark far out, and the centre too.", "Densities of states are of both spins, and are converged to about 5%, except beside narrow peaks and in dips. Those at the Fermi level are averaged over about 0.1 eV, so beside a steep edge they take in its tail.", "The rest of the states lies in shells that aren't named, such as most elements' outer s, or in no orbital, as between the atoms. Most metals' empty p shells aren't projected on, so their neighbours' counts and shares take in part of that weight.", "The d shell of Dy is wide enough to take in part of the neighbours' states, so its weight in the filled states and at the Fermi level can be too high.", "These states are calculated without spin–orbit coupling, which would split Pb 6p.", "The remaining notes are on the crystal's structure and ground state.", "Dy is calculated as trivalent, with its 4f electrons held in the core, so their moment and levels are left out. Its PAW file is pslibrary's, regenerated with an added f projector that was set by agreement with VASP.", "The ground state's values with spin–orbit coupling are our DFT code's without it, plus the changes that VASP finds in r²SCAN, since our DFT code can't add it with our PAW files that hold 4f electrons in the core."], "values": {"filled_shells": {"Dy 5d": {"electrons_per_atom": 2.0, "centre_eV": null, "lower_mark_eV": null, "upper_mark_eV": -0.5}, "Pb 6s": {"electrons_per_atom": 1.5, "centre_eV": -9.23, "lower_mark_eV": -9.5, "upper_mark_eV": -8.6}, "Pb 6p": {"electrons_per_atom": 3.1, "centre_eV": -2.55, "lower_mark_eV": -4.0, "upper_mark_eV": -1.9}, "C 2p": {"electrons_per_atom": 3.3, "centre_eV": -2.58, "lower_mark_eV": -4.1, "upper_mark_eV": -1.5}}, "states_at_the_fermi_level_per_eV_per_atom": 0.41, "mean_states_per_eV_per_atom_in_ranges_from_the_fermi_level": {"−1.5 to 0 eV": 0.21, "−0.3 to 0 eV": 0.36, "0 to 0.3 eV": 0.5, "0 to 1.5 eV": 0.8}, "shares_at_the_fermi_level_percent": {"Dy 5d": 89, "C 2p": 3, "Pb 6p": 2, "Pb 6s": 1, "the rest": 5}, "states_at_the_fermi_level_per_eV_per_atom_of_its_element": {"Dy 5d": 0.62, "Pb 6s": 0.015, "Pb 6p": 0.038, "C 2p": 0.069}}, "structure": {"cell": {"a": 4.891}, "sites": [["Dy", "3c", 0, 0.5, 0.5], ["Pb", "1a", 0, 0, 0], ["C", "1b", 0.5, 0.5, 0.5]], "relaxed_in": "r²SCAN", "starting_structure": "a calculated one from the Materials Project"}, "ground_state": {"method": "r²SCAN", "program": "our DFT code", "energy_above_hull_meV_per_atom": 0, "magnetic_order_without_4f_moments": "none"}, "notes_on_the_results": {"notes": ["Part of Dy 5d lies far down, among the s bands, which pull its lower mark down to −7.7 eV, and can pull its centre too, which comes out at −2.62 eV, so neither is given as a value.", "Within 1.5 eV of the Fermi level the density of states, per eV and atom and averaged over about 0.1 eV, is highest (2.20) at +1.45 eV. Within 1.5 eV of the Fermi level it is lowest (0.076) at −0.85 eV."]}, "run_times": {"this_property": ["Our DFT code, r²SCAN single point with density of states (5 atoms, 7×7×7 k-mesh, 14×14×14 k-mesh for the density of states): 11 s on 4 vCPUs (AMD EPYC)."]}}